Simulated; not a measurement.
{"formula": "U2Ni3PtSi4", "space_group": "P-4m2", "property": "electric field gradients and quadrupole couplings", "method": {"name": "r²SCAN", "program": "our DFT code", "known_error": "These runs use our DFT code's usual PAW data, as the ground state did."}, "notes": ["The gradients are for atoms at rest. Vzz is the tensor's principal value of largest size. A coupling is the size of eQVzz/h, for the isotope's tabulated quadrupole moment Q (Stone, IAEA, INDC(NDS)-0833, 2021). A site's number counts its element's sites in the structure's order.", "Spin–orbit coupling is left out, which can move the gradients at and beside U and Pt. In our tests it moved some heavy elements' by next to nothing, and Bi's in Bi₂Se₃ by over half.", "We haven't compared a gradient at Pt with measurement, so the known error doesn't cover it.", "The gradients are those of the magnetic state, whose order, uneven filling of the orbitals or slight distortion can give a site a gradient or an asymmetry that the structure's symmetry forbids. Where it makes a site's atoms differ, the largest is given. An NQR line leaves out the hyperfine field of that order, which would split it.", "The remaining notes are on the crystal's structure and ground state.", "A partly filled 5f shell has several states in r²SCAN, and a calculation can end in one that is up to 0.1 eV per atom above the lowest, with another gap and another ranking of the magnetic orders. In our tests, r²SCAN's volumes for metals with moments on uranium ran from 4% too small to 7% too large.", "DFT can miss strong correlation in the 5f bands of uranium, so the real states at the Fermi level may be quite different.", "r²SCAN can give a metal moments that are too large, or that the real one lacks, and can choose the wrong order."], "caution": "Some of these results are doubtful; see the notes after them.", "structure": {"cell": {"a": 4.059, "c": 9.382}, "sites": [["U", "2g", 0, 0.5, 0.2574], ["Ni", "1a", 0, 0, 0], ["Ni", "2g", 0, 0.5, 0.6174], ["Pt", "1b", 0.5, 0.5, 0], ["Si", "1c", 0.5, 0.5, 0.5], ["Si", "1d", 0, 0, 0.5], ["Si", "2g", 0, 0.5, 0.8595]], "relaxed_in": "r²SCAN", "starting_structure": "a calculated one from the Alexandria database"}, "values": {"sites": {"U": {"Vzz_1e21_V_per_m2": null}, "Ni1": {"Vzz_1e21_V_per_m2": 1.21, "asymmetry": 0.97, "isotope": "61Ni", "quadrupole_coupling_size_MHz": 4.75, "highest_NQR_line_MHz": 2.72}, "Ni2": {"Vzz_1e21_V_per_m2": -0.16, "asymmetry": 0.74, "isotope": "61Ni", "quadrupole_coupling_size_MHz": 0.629, "highest_NQR_line_MHz": 0.342}, "Pt": {"Vzz_1e21_V_per_m2": -16.8, "asymmetry": 0.09, "Vzz_axis": "along c"}, "Si1": {"Vzz_1e21_V_per_m2": -3.5, "asymmetry": 0.03}, "Si2": {"Vzz_1e21_V_per_m2": -3.45, "asymmetry": 0.03}, "Si3": {"Vzz_1e21_V_per_m2": 0.38, "asymmetry": 0.07}}}, "ground_state": {"method": "r²SCAN", "program": "our DFT code", "energy_above_hull_meV_per_atom": 2, "magnetic_order": "antiferromagnetic"}, "notes_on_the_results": {"notes": ["In 10²¹ V/m², Vzz comes out as +6.26 (asymmetry 0.95) at U. That isn't given as a value, since the f shell may be partly filled, and this calculation can't be relied on for which of its orbitals are filled.", "By Löwdin's projections in our DFT code, Pt's d orbitals hold 8.88 electrons, and dxy + dx²−y² − (dxz + dyz)/2 − dz² is +0.04, with z along the axis of Vzz. These counts move charge from anions to cations, so they compare only between sites with like neighbours, and to about 0.03 electron. A positive imbalance makes Vzz more positive, but uneven p orbitals, which aren't counted, often outweigh it.", "The gradient at Pt is what is left of large parts that cancel.", "The gradient at Ni1 and Ni2 is less sure than the known error says. In our repeats of gradients over 0.3 × 10²¹ V/m² that passed our other checks, our DFT code's and VASP's sizes differed by over a quarter at 17 of 48 sites of Ni, against 4% of the sites of most other elements.", "At Ni1, Ni2, Si1, Si2 and Si3, a coarser mesh of k-points may change the gradient by up to a quarter, or by 0.04 × 10²¹ V/m² where it is small.", "Where the asymmetry is near 1, Vzz's sign and axis say little.", "The remaining notes are on the crystal's structure and ground state.", "The ground state's moments on uranium are the spins alone, without the orbital moments that spin–orbit coupling brings. The real moments on uranium, and their order, may be quite different, and in many such metals they vanish.", "In its magnetic order, a distortion strains the crystal by up to 0.2%, which is averaged out in the structure that is given."]}, "run_times": {"this_property": ["Our DFT code, r²SCAN single point with electric field gradients (20 atoms, 640 k-points, spin-polarised): 10 min on 16 vCPUs (Intel Xeon).", "Our DFT code, r²SCAN single point with electric field gradients on a coarser k-mesh as a check (20 atoms, 294 k-points, spin-polarised): 6.5 min on 16 vCPUs (Intel Xeon).", "Our DFT code, r²SCAN single point (20 atoms, 294 k-points, spin-polarised): 2.5 min on 16 vCPUs (AMD EPYC).", "Together these used 5.2 vCPU-hours."]}}